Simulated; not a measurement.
{"formula": "C", "space_group": "Fd-3m", "property": "a dopant's or impurity's charge states, levels and formation energy", "of": {"defect": "Co on C's site"}, "series": ["Guests on C's site in C (Fd-3m)", "Co on C's site in different crystals"], "results": {"r²SCAN": {"method": {"name": "r²SCAN supercell at one k-point, searched from several starting structures in PBEsol, corrected for its size, and set against HSE06's band edges, with the energies of the states that are stable or nearly so from a larger supercell of 280 atoms", "program": "VASP 6.6.1 for the supercells and the alignment of the band edges, and our DFT code for the host's permittivities, gap in HSE06 and competing phases, with our own scripts for the search, the relaxations and the size correction", "known_error": "As it's run here, against 45 measured levels of 3d metals on a site (19 in Si or Ge), this method was 0.21 eV off on average, or 17% of the gap (101% at worst), and mostly too high, where guessing mid-gap is 24% off. Any that it didn't find in the gap (8) count as at its edge. That missed our pass mark, since it often mistook the change from one guest to another. As it's run here, 30 levels of 3d metals were 0.19 eV from measured ones on average, or 22% of their mean depth, and mostly too high. Any that it didn't find in the gap (1) count as at its edge. The tests of the method as it's run here weren't blind: the calculation, and our rules for which values count, were refined after results on those cases had been seen, though nothing was fitted to them. With earlier builds and no larger supercell, a blind test passed our mark on 28 levels of Ti to Cu, nearly all in tetrahedral semiconductors, whose depths were 0.18 eV from measured ones on average (21% of the mean depth), though both in gaps of over 3.5 eV were 0.8 eV too high. Formation energies were checked only for 8 interstitial 3d metals in Si, and were 0.43 eV (16%) from measured ones on average, and mostly too low.", "formation_energies": "They are VASP's, all lowered by 0.06 eV, which is our DFT code's difference from it on single points at a charge of 0, each with its own elements. That is because VASP's PAW files here are lighter."}, "values": {"host_band_gap_in_HSE06_eV": 5.3, "stable_charges": [1, 0, -1, -2], "transition_levels": [{"charges": "+1/0", "above_valence_band_eV": 2.18, "below_conduction_band_eV": 3.12}, {"charges": "0/-1", "above_valence_band_eV": 3.54, "below_conduction_band_eV": 1.76}, {"charges": "-1/-2", "above_valence_band_eV": 4.75, "below_conduction_band_eV": 0.55}], "formation_energy_with_fermi_level_at_valence_band_top_eV": {"+1": 4.74, "0": 6.92, "-1": 10.46, "-2": 15.21}, "formation_energy_with_fermi_level_in_mid_gap_eV": 6.92, "growth_for_these_energies": {"favours_the_defect": "most", "chemical_potentials_from_elements_at_0_K_eV": {"Co": 0.0, "C": 0.12}, "in_equilibrium_with": ["elemental Co"]}, "unpaired_electrons": {"+1": 0, "0": 1, "-1": null, "-2": 3}, "capture_of_a_carrier": {"charge_before": 1, "captures": "electron", "zero_phonon_line_eV": 3.11, "relaxation_energy_eV": 0.28, "mean_phonon_energy_meV": 93, "huang_rhys_factor": 3.0, "classical_barrier_to_nonradiative_capture_eV": 7.33, "emission_peak_if_radiative_eV": 2.84, "emission_width_at_300_K_eV": 0.39}}, "bader_charges": {"method": "Bader's partition of r²SCAN's density in our DFT code, on VASP's structures and spins, in units of e. They are usually much smaller than formal charges.", "by_the_cell's_charge": {"+1": {"guest": 0.71, "atom_that_it_replaces": 0.0, "nearest_neighbours": [{"element": "C", "count": 4, "mean_charge": -0.17, "in_the_perfect_crystal": 0.0}]}, "0": {"guest": 0.7, "atom_that_it_replaces": 0.0, "nearest_neighbours": [{"element": "C", "count": 4, "mean_charge": -0.18, "in_the_perfect_crystal": 0.0}]}, "−1": {"guest": 0.68, "atom_that_it_replaces": 0.0, "nearest_neighbours": [{"element": "C", "count": 4, "mean_charge": -0.18, "in_the_perfect_crystal": 0.0}]}, "−2": {"guest": 0.64, "atom_that_it_replaces": 0.0, "nearest_neighbours": [{"element": "C", "count": 4, "mean_charge": -0.19, "in_the_perfect_crystal": 0.0}]}}}, "second_code": {"method": "Our DFT code repeated the stable states in r²SCAN as single points on VASP's structures and spins, with its own PAW files and its own energies of the elements. It then searched each for a lower electronic state, with the spin free and the atoms held. The structures, the band edges, any change in a larger supercell and any hydrogen-like estimate are taken from the first calculation, so those aren't checked.", "levels_above_valence_band": {"(+1/0)": {"VASP_eV": 2.18, "dft_eV": 2.2, "difference_as_percent_of_the_gap": 0.4}, "(0/−1)": {"VASP_eV": 3.54, "dft_eV": 3.56, "difference_as_percent_of_the_gap": 0.3}, "(−1/−2)": {"VASP_eV": 4.75, "dft_eV": 4.76, "difference_as_percent_of_the_gap": 0.2}}, "formation_energy_from_the_elements_in_mid_gap": {"VASP_eV": 6.86, "dft_eV": 6.81, "difference_as_percent": -0.8}, "search_by_charge": {"+1": "It found no state more than 0.05 eV lower.", "0": "It found no state more than 0.05 eV lower.", "−1": "It found no state more than 0.05 eV lower.", "−2": "It found no state more than 0.05 eV lower."}}, "g0w0": {"method": "Our DFT code ran G₀W₀ from r²SCAN, without spin–orbit coupling, on the host's own cell, with a k-mesh of 6×6×6, and on the defect's closed shells, with the supercell's 128 sites and one k-point. A closed shell's quasiparticle gives the level with the atoms held, and our own code corrects that for the cell's size, taking its charge as a point. VASP's energy of the relaxation that follows is added where an electron leaves, and subtracted where one arrives. A level that takes several electrons at once is the mean of its steps. These levels weren't converged in the cell's size or checked against measurements, and a d or f level can depend strongly on the functional from which G₀W₀ starts.", "host's_gap_eV": 5.78, "levels": {"(+1/0)": {"r²SCAN's_level_as_percent_of_HSE06's_gap": 41, "G₀W₀'s_level_above_its_valence_band_eV": 2.33, "as_percent_of_its_gap": 40, "steps": [{"from_charge": 1, "to_charge": 0, "G₀W₀'s_level_with_the_atoms_held_eV": 2.51, "r²SCAN's_relaxation_energy_eV": 0.28, "change_in_a_larger_supercell_eV": 0.09}]}}}}, "HSE06": {"method": {"name": "HSE06 supercell at one k-point, with the atoms relaxed from where r²SCAN left them after a search in PBEsol, and corrected for its size, with r²SCAN's changes of energy in a larger supercell of 280 atoms", "program": "Our DFT code, after the semilocal runs in VASP 6.6.1, with our own scripts for the search, the relaxations and the size correction", "known_error": "As it's run here, against 45 measured levels of 3d metals on a site (19 in Si or Ge), this method was 0.18 eV off on average, or 16% of the gap (101% at worst), where guessing mid-gap is 24% off. Any that it didn't find in the gap (7) count as at its edge. That missed our pass mark, since it often mistook the change from one guest to another. As it's run here, 30 levels of 3d metals were 0.18 eV from measured ones on average, or 21% of their mean depth. Any that it didn't find in the gap (5) count as at its edge. The tests of the method as it's run here weren't blind: the calculation, and our rules for which values count, were refined after results on those cases had been seen, though nothing was fitted to them."}, "values": {"host_band_gap_eV": 5.3, "stable_charges": [1, 0, -1, -2], "transition_levels": [{"charges": "+1/0", "above_valence_band_eV": 1.9, "below_conduction_band_eV": 3.4}, {"charges": "0/-1", "above_valence_band_eV": 3.27, "below_conduction_band_eV": 2.03}, {"charges": "-1/-2", "above_valence_band_eV": 4.51, "below_conduction_band_eV": 0.79}], "capture_of_a_carrier": {"charge_before": -1, "captures": "hole", "zero_phonon_line_eV": 3.27, "relaxation_energy_eV": 0.22, "mean_phonon_energy_meV": 100, "huang_rhys_factor": 2.2, "classical_barrier_to_nonradiative_capture_eV": 10.76, "emission_peak_if_radiative_eV": 3.05, "emission_width_at_300_K_eV": 0.35}}}, "DD-RSH-CAM": {"method": {"name": "DD-RSH-CAM supercell at one k-point, with the atoms relaxed from where r²SCAN left them after a search in PBEsol, and corrected for its size, with r²SCAN's changes of energy in a larger supercell of 280 atoms", "program": "Our DFT code, after the semilocal runs in VASP 6.6.1, with our own scripts for the search, the relaxations and the size correction", "known_error": "As it's run here, against 42 measured levels of 3d metals on a site (19 in Si or Ge), this method was 0.23 eV off on average, or 19% of the gap (89% at worst), where guessing mid-gap is 24% off. Any that it didn't find in the gap (7) count as at its edge. That missed our pass mark, since it often mistook the change from one guest to another. It gave no value for 3 more. As it's run here, 27 levels of 3d metals were 0.44 eV from measured ones on average, or 51% of their mean depth. We count that as a miss. Any that it didn't find in the gap (7) count as at its edge. It gave no value for 3 more, which may be the harder ones. The tests of the method as it's run here weren't blind: the calculation, and our rules for which values count, were refined after results on those cases had been seen, though nothing was fitted to them."}, "values": {"host_band_gap_eV": 5.56, "stable_charges": [1, 0, -1, -2], "transition_levels": [{"charges": "+1/0", "above_valence_band_eV": 1.82, "below_conduction_band_eV": 3.73}, {"charges": "0/-1", "above_valence_band_eV": 3.06, "below_conduction_band_eV": 2.49}, {"charges": "-1/-2", "above_valence_band_eV": 4.28, "below_conduction_band_eV": 1.28}], "capture_of_a_carrier": {"charge_before": -1, "captures": "hole", "zero_phonon_line_eV": 3.06, "relaxation_energy_eV": 0.22, "mean_phonon_energy_meV": 101, "huang_rhys_factor": 2.1, "classical_barrier_to_nonradiative_capture_eV": 9.34, "emission_peak_if_radiative_eV": 2.85, "emission_width_at_300_K_eV": 0.36}}}}, "agreement": "The functionals r²SCAN, HSE06 and DD-RSH-CAM agree that this defect can turn positive (a donor level) or negative (an acceptor level), and that it is stable at a charge of +1, 0, −1 and −2. A level counts here however deep it is, and needn't dope the crystal. Of the levels that can be compared, (−1/−2) differs most: r²SCAN, HSE06 and DD-RSH-CAM put it 90%, 85% and 77% of the way up their gaps, and differ by 13% of the gap. These results aren't independent: the hybrids start from r²SCAN's structures and spins, or from each other's, and try no other charge, and r²SCAN takes HSE06's band edges.", "formation_energy_from_the_elements_in_mid_gap": {"about": "The guest comes from its element at 0 K, and any atom that it replaces returns to its own, so no compound limits their chemical potentials. The Fermi level is in the middle of HSE06's gap, and each method has its own lowest charge there. The elements have r²SCAN's structures and magnetic orders in each method, but for weak moments and moves worth under 0.05 eV, and any change that r²SCAN found in a larger supercell is added in each. Unless it's noted otherwise, the r²SCAN and rev-vdW-DF2 values are VASP's, shifted by our DFT code's difference from it on single points in r²SCAN. The HSE06 value comes from the same code and supercells as its levels, with no dispersion forces. The rev-vdW-DF2 value comes from single points in VASP on r²SCAN's structures and spins, at each charge within 0.5 eV of the lowest in r²SCAN. HSE06's and rev-vdW-DF2's formation energies haven't been checked against measurements. HSE06's value rests on elemental Co, and a hybrid is poorly suited to a magnetic metal.", "r²SCAN": {"program": "VASP, shifted towards our DFT code", "charge": 0, "energy_eV": 6.81}, "HSE06": {"program": "our DFT code", "charge": 0, "energy_eV": 7.0, "by_charge_with_fermi_level_at_valence_band_top_eV": {"+1": 5.09, "0": 7.0, "−1": 10.26, "−2": 14.77}}, "rev-vdW-DF2": {"program": "VASP, shifted towards our DFT code", "charge": 0, "energy_eV": 6.91}, "agreement": {"on_the_sign": "they agree", "spread_eV": 0.19, "spread_as_percent_of_the_mean_size": 3}}, "explaining_quantities": {"about": "These are for the first supercell, and the charges that came out stable, except those whose energy is only an estimate. Each functional relaxes from the last one's structure, and stops once it's predicted to gain under 8 meV more (16 in r²SCAN, after its first step), so distances may be a few hundredths of an Å off its own minimum, or still the last one's. One k-point can split bonds that should be equal, by as much as 6% for a soft centre in a narrow gap, and so a splitting of that size doesn't show a real distortion. A guest's move off its site may be false too. Orbitals are Kohn–Sham ones at the supercell's one k-point, which misses the band edges, and count from that functional's own valence-band top with no correction for the cell's charge, so they aren't transition levels. The nearest atoms needn't all be bonded.", "host_band_edges_on_r²SCAN's_structure_with_the_mean_potentials_aligned": {"r²SCAN": {"valence_band_top_eV": 0.0, "conduction_band_bottom_eV": 4.33}, "HSE06": {"valence_band_top_eV": -0.6, "conduction_band_bottom_eV": 4.7}}, "host_static_permittivity_in_r²SCAN_principal_values": [5.8, 5.8, 5.8], "r²SCAN": {"moments_and_shares": "within VASP's atomic spheres", "nearest_atoms_of_the_replaced_atom_Å": {"C": [1.54, 1.54, 1.54, 1.54]}, "by_charge": {"+1": {"no_atom_moved_in_this_functional": true, "nearest_atoms_Å": {"C": [1.73, 1.74, 1.74, 1.74]}, "guest_off_its_site_Å": 0.02, "largest_move_of_a_host_atom_Å": 0.21, "the_cell's_moment_μB": 0, "highest_filled_orbital": {"eV": -0.47, "percent_on_the_guest": 4}, "lowest_empty_orbital": {"eV": 1.9, "percent_on_the_guest": 56}}, "0": {"no_atom_moved_in_this_functional": true, "nearest_atoms_Å": {"C": [1.73, 1.73, 1.75, 1.75]}, "guest_off_its_site_Å": 0.1, "largest_move_of_a_host_atom_Å": 0.24, "the_cell's_moment_μB": 1, "moment_on_the_guest_μB": 0.55, "highest_filled_orbital": {"eV": 1.76, "percent_on_the_guest": 53}, "lowest_empty_orbital": {"eV": 2.74, "percent_on_the_guest": 55}}, "-1": {"is_settled": false, "no_atom_moved_in_this_functional": true, "nearest_atoms_Å": {"C": [1.74, 1.75, 1.75, 1.75]}, "guest_off_its_site_Å": 0.06, "largest_move_of_a_host_atom_Å": 0.24, "the_cell's_moment_μB": 2, "moment_on_the_guest_μB": 1.17, "highest_filled_orbital": {"eV": 2.81, "percent_on_the_guest": 55}, "lowest_empty_orbital": {"eV": 3.47, "percent_on_the_guest": 55}}, "-2": {"nearest_atoms_Å": {"C": [1.76, 1.76, 1.76, 1.76]}, "guest_off_its_site_Å": 0.0, "largest_move_of_a_host_atom_Å": 0.22, "the_cell's_moment_μB": 3, "moment_on_the_guest_μB": 1.79, "highest_filled_orbital": {"eV": 3.55, "percent_on_the_guest": 54}, "lowest_empty_orbital": {"eV": 4.82, "percent_on_the_guest": 53}}}}, "HSE06": {"moments_and_shares": "Hirshfeld's and Voronoi's, in our DFT code", "nearest_atoms_of_the_replaced_atom_Å": {"C": [1.54, 1.54, 1.54, 1.54]}, "by_charge": {"+1": {"nearest_atoms_Å": {"C": [1.72, 1.72, 1.73, 1.73]}, "guest_off_its_site_Å": 0.02, "largest_move_of_a_host_atom_Å": 0.19, "the_cell's_moment_μB": 0, "highest_filled_orbital": {"eV": -0.5, "percent_on_the_guest": 2}, "lowest_empty_orbital": {"eV": 2.82, "percent_on_the_guest": 38}}, "0": {"nearest_atoms_Å": {"C": [1.73, 1.73, 1.74, 1.74]}, "guest_off_its_site_Å": 0.09, "largest_move_of_a_host_atom_Å": 0.24, "the_cell's_moment_μB": 1, "moment_on_the_guest_μB": 0.58, "highest_filled_orbital": {"eV": 1.51, "percent_on_the_guest": 28}, "lowest_empty_orbital": {"eV": 3.68, "percent_on_the_guest": 38}}, "-1": {"nearest_atoms_Å": {"C": [1.74, 1.74, 1.76, 1.76]}, "guest_off_its_site_Å": 0.05, "largest_move_of_a_host_atom_Å": 0.24, "the_cell's_moment_μB": 2, "moment_on_the_guest_μB": 1.26, "highest_filled_orbital": {"eV": 2.54, "percent_on_the_guest": 30}, "lowest_empty_orbital": {"eV": 4.41, "percent_on_the_guest": 37}}, "-2": {"nearest_atoms_Å": {"C": [1.77, 1.77, 1.77, 1.77]}, "guest_off_its_site_Å": 0.0, "largest_move_of_a_host_atom_Å": 0.23, "the_cell's_moment_μB": 3, "moment_on_the_guest_μB": 1.93, "highest_filled_orbital": {"eV": 3.35, "percent_on_the_guest": 30}, "lowest_empty_orbital": {"eV": 5.98, "percent_on_the_guest": 20}}}}, "DD-RSH-CAM": {"moments_and_shares": "Hirshfeld's and Voronoi's, in our DFT code", "nearest_atoms_of_the_replaced_atom_Å": {"C": [1.54, 1.54, 1.54, 1.54]}, "by_charge": {"+1": {"nearest_atoms_Å": {"C": [1.72, 1.72, 1.73, 1.73]}, "guest_off_its_site_Å": 0.02, "largest_move_of_a_host_atom_Å": 0.2, "the_cell's_moment_μB": 0, "highest_filled_orbital": {"eV": -0.52, "percent_on_the_guest": 2}, "lowest_empty_orbital": {"eV": 3.31, "percent_on_the_guest": 35}}, "0": {"nearest_atoms_Å": {"C": [1.74, 1.74, 1.75, 1.75]}, "guest_off_its_site_Å": 0.07, "largest_move_of_a_host_atom_Å": 0.24, "the_cell's_moment_μB": 1, "moment_on_the_guest_μB": 1.1, "highest_filled_orbital": {"eV": 1.31, "percent_on_the_guest": 20}, "lowest_empty_orbital": {"eV": 3.72, "percent_on_the_guest": 31}}, "-1": {"nearest_atoms_Å": {"C": [1.75, 1.75, 1.77, 1.77]}, "guest_off_its_site_Å": 0.04, "largest_move_of_a_host_atom_Å": 0.24, "the_cell's_moment_μB": 2, "moment_on_the_guest_μB": 1.68, "highest_filled_orbital": {"eV": 2.22, "percent_on_the_guest": 21}, "lowest_empty_orbital": {"eV": 4.38, "percent_on_the_guest": 30}}, "-2": {"nearest_atoms_Å": {"C": [1.78, 1.78, 1.78, 1.78]}, "guest_off_its_site_Å": 0.0, "largest_move_of_a_host_atom_Å": 0.24, "the_cell's_moment_μB": 3, "moment_on_the_guest_μB": 2.22, "highest_filled_orbital": {"eV": 2.96, "percent_on_the_guest": 22}, "lowest_empty_orbital": {"eV": 6.39, "percent_on_the_guest": 5}}}}}, "structure": {"host": {"relaxed_in": "r²SCAN", "relaxed_by": "our DFT code", "origin_choice": 2, "cell": {"a": 3.56}, "sites": [["C", "8a", 0.125, 0.125, 0.125]], "starting_structure": "a measured one from the Crystallography Open Database"}, "defect_in_r²SCAN": {"supercell_vectors_Å": [[7.119, -7.119, 0.0], [7.119, 0.0, 7.119], [0.0, -7.119, 7.119]], "the_16_nearest_atoms_from_the_guest_by_charge_Å": {"+1": [["C", -0.98, 1.01, 1.01], ["C", -0.98, -1.01, -1.01], ["C", 1.02, 1.0, -1.0], ["C", 1.02, -1.0, 1.0], ["C", -1.78, 1.8, 0.0], ["C", -1.78, 0.0, -1.8], ["C", -1.78, -1.8, 0.0], ["C", -1.78, 0.0, 1.8], ["C", 0.03, 1.8, 1.8], ["C", 0.03, 1.8, -1.8], ["C", 0.03, -1.8, -1.8], ["C", 0.03, -1.8, 1.8], ["C", 1.82, 1.8, 0.0], ["C", 1.82, 0.0, 1.8], ["C", 1.82, -1.8, 0.0], ["C", 1.82, 0.0, -1.8]], "0": [["C", 0.89, -1.04, 1.05], ["C", 0.89, 1.04, -1.05], ["C", -1.07, 0.97, 0.98], ["C", -1.07, -0.97, -0.98], ["C", 1.7, 1.81, -0.02], ["C", 1.7, -1.81, 0.01], ["C", 1.7, -0.02, 1.81], ["C", 1.7, 0.01, -1.81], ["C", -0.09, 1.79, 1.79], ["C", -0.09, -1.79, -1.8], ["C", -0.09, -1.82, 1.82], ["C", -0.09, 1.82, -1.83], ["C", -1.89, 1.79, 0.0], ["C", -1.89, -1.79, 0.0], ["C", -1.89, 0.0, 1.79], ["C", -1.89, 0.0, -1.8]], "-1, not settled": [["C", -1.09, 0.96, 0.96], ["C", -1.06, -0.98, -0.99], ["C", 0.97, 1.0, -1.06], ["C", 0.97, -1.05, 1.01], ["C", 1.75, 1.78, -0.04], ["C", -0.07, 1.77, 1.77], ["C", 1.75, -0.04, 1.79], ["C", 1.75, -1.82, 0.0], ["C", 1.75, 0.0, -1.83], ["C", -0.06, -1.8, -1.8], ["C", -0.04, -1.82, 1.79], ["C", -0.04, 1.79, -1.83], ["C", -1.87, 1.78, -0.01], ["C", -1.87, -0.01, 1.78], ["C", -1.86, -1.81, -0.02], ["C", -1.86, -0.02, -1.81]], "-2": [["C", 1.01, 1.02, -1.02], ["C", 1.01, -1.02, 1.02], ["C", -1.02, 1.01, 1.01], ["C", -1.02, -1.01, -1.02], ["C", 0.02, -1.8, 1.8], ["C", 1.8, -0.03, 1.8], ["C", 0.02, 1.8, -1.8], ["C", 1.8, 1.8, -0.03], ["C", 1.8, 0.02, -1.8], ["C", 1.8, -1.8, 0.03], ["C", -0.03, 1.8, 1.8], ["C", -1.8, -0.02, -1.8], ["C", -1.8, -1.8, -0.02], ["C", -0.03, -1.8, -1.8], ["C", -1.8, 1.8, 0.02], ["C", -1.8, 0.02, 1.8]]}}}, "notes": {"on all the methods": ["Charges from +1 to −3 were calculated, in a supercell of 128 atoms whose images lie 10.1 Å apart. There, at one mean-value k-point, away from Γ, VASP relaxed 44 defect structures with PBEsol, and then, with r²SCAN, the best at each charge that the defect held. A relaxation stops, often at its first step in the second functional, once it is predicted to gain under 4 meV more in the first or 8 meV in the second (16 after its first step), and that gain is counted. One that runs out of steps may have up to 50 meV left. The size correction (after Kumagai and Oba) uses a static permittivity of 5.8. Of the structures in PBEsol, 16 began from random distortions, at charges of +1, 0, −1 and −2. Where PBEsol left other forms near the best there, the lowest few were relaxed in r²SCAN too. That stage found no clearly lower state that is counted.", "Only the nearest neighbours are listed, so longer bonds may be left out.", "Every value leaves out spin–orbit coupling, which in r²SCAN hardly changes the host's gap.", "The host was relaxed with its symmetry kept. On a coarser k-mesh that both codes took, VASP's gap with the supercell's PAW files differs from our DFT code's in HSE06 by −0.018 eV (−0.3%), and in DD-RSH-CAM by −0.009 eV (−0.2%).", "DD-RSH-CAM's share of exact exchange comes from the electronic permittivity in r²SCAN, and wasn't made self-consistent. Fitted to the screening in the random-phase approximation on r²SCAN's bands, its inverse range is 1.68 Å⁻¹.", "The search can still miss a lower structure. In 91 settled defects of a random sample, twelve further random starting structures at each charge that they held lowered the least energy at some Fermi level by over 0.1 eV in 11, in r²SCAN's first supercell. The median of those falls was 0.4 eV (17% of the gap), and the largest 1.9 eV. Counting unstable charges too, 27 of 424 states fell by over 0.1 eV. This record's values include no such further random structures.", "To scale any error here, 0.1 eV is 1.9% of this crystal's gap in HSE06. The tests and other runs of ours that the methods' notes cite mostly used earlier builds of the programs."], "on r²SCAN": ["Aligned by the mean electrostatic potential, HSE06's valence-band top lies 0.60 eV below r²SCAN's, and its conduction-band bottom 0.38 eV above r²SCAN's, whose gap is 4.33 eV with the supercell's settings. Unless it is said below, a deep level stays put while those edges move, so its depth changes by that edge's shift.", "With r²SCAN, VASP also relaxed the states that are stable or nearly so in a larger supercell, of 280 atoms whose images lie 12.8 Å apart, and corrected them likewise. That changed their energies by −0.08 eV at +1, +0.01 eV at 0, −0.11 eV at −1 and −0.39 eV at −2. The results include those changes, while the structures and the relaxation that follows a capture are the first cell's. Any other charge takes the change of the nearest one that was repeated. Counting from the valence-band top, the first cell alone gave (+1/0) at 2.09 eV; (0/−1) at 3.66 eV; (−1/−2) at 5.03 eV. A still larger cell might move (0/−1) and (−1/−2) by up to as much again, either way.", "At a charge of −1, with two unpaired electrons and 67% of the atoms' spin on one Co, it has 4 C at 1.74 Å, where C had 4 C at 1.54 Å. At a charge of −2, with three unpaired electrons and 72% of the atoms' spin on one Co, it has 4 C at 1.76 Å, where C had 4 C at 1.54 Å. At a charge of 0, with one unpaired electron and 58% of the atoms' spin on one Co, it has 4 C at 1.74 Å, where C had 4 C at 1.54 Å. At a charge of +1, it has 4 C at 1.74 Å, where C had 4 C at 1.54 Å.", "At a charge of +1 the defect can capture an electron from the conduction-band bottom, which frees 3.11 eV. The atoms then move, by 1.0 amu^½ Å in mass-weighted distance, and give 0.28 eV to phonons, so the emission peaks at 2.84 eV. By the forces that set off that motion, the phonons' mean energy is 93 meV, and so the Huang–Rhys factor is 3.0. That makes the band 0.38 eV wide at half its height in the cold, and 0.39 eV at 300 K. The two states' parabolas cross 7.3 eV up, which is the classical barrier to capture without light. Any error in HSE06's gap passes into these energies. Stiff modes rule the phonons' mean energy, so the Huang–Rhys factor is a lower bound. This isn't the light of a transition within Co's own d or f shells, which wasn't calculated. In our tests of an earlier version of this method in GaN, emission peaks were 0.15 to 0.9 eV too low, or 4 to 26% of its gap.", "Where Co has a partly filled d or f shell, its levels are less sure, since r²SCAN misplaces such a shell. The spin isn't settled, since in the first supercell, with no unpaired electrons the charge of −1 lies only about 0.02 eV higher than with two.", "With the Fermi level at the valence-band top, the formation energy is 22.09 eV at a charge of −3. By these runs that charge is never stable, and in a larger cell the defect may not keep it.", "The supercell's shape and volume were held, and the strain around this Co reaches its images, so the formation energies may be too high or too low.", "HSE06 often makes so wide a gap too narrow, by a few tenths of an eV or, in the widest, by over 2 eV, so levels may lie further from one edge or both than is given, and one just inside the true gap may be missed. The edges' error also passes into the formation energies of charged states, and of those with a shallow or localised carrier.", "The chemical potentials rest on energies at 0 K in r²SCAN, by our DFT code, of the elements, the host and any competing phases, each relaxed within its symmetry and searched for lower magnetic states in small cells. Those phases were picked from lists of known and predicted crystals by earlier calculations and learned potentials' estimates, so one may have been missed. Unmeasured cells that seem to be only the host with a little of the guest weren't counted.", "Carbon's chemical potential is diamond's own, counted from graphite."], "on HSE06": ["Our DFT code then relaxed the perfect cell and six of the defect's structures in HSE06, on the same lattice. The perfect cell's atoms hardly moved. The valence-band top is the perfect cell's highest level, moved by HSE06's step from its k-point to the true top, and the gap of 5.3 eV is HSE06's by our DFT code.", "At each structure's end our DFT code searched for a lower electronic state, with the net spin free. The atoms were held in that search, so it can miss a state that is lower only once they have moved. For the states that count it found none more than 0.03 eV lower.", "With r²SCAN, VASP also relaxed the states that are stable or nearly so in a larger supercell, of 280 atoms whose images lie 12.8 Å apart, and corrected them likewise. That changed their energies by −0.08 eV at +1, +0.01 eV at 0, −0.11 eV at −1 and −0.39 eV at −2. HSE06 wasn't run in that cell, and its energies at those charges are given the same changes. A still larger cell might move a level by up to as much again, either way. Any other charge takes the change of the nearest one that was repeated.", "As the Fermi level rises through the gap, the defect's charge goes from +1 to 0, then −1, then −2. (+1/0) lies 1.90 eV above the valence-band top and 3.40 eV below the conduction-band bottom. (0/−1) lies 3.27 eV above the valence-band top and 2.03 eV below the conduction-band bottom. (−1/−2) lies 4.51 eV above the valence-band top and 0.79 eV below the conduction-band bottom.", "Counting from the valence-band top, the study from r²SCAN's energies, in the same gap, has (+1/0) at 2.18 eV; (0/−1) at 3.54 eV; (−1/−2) at 4.75 eV.", "At a charge of −1, with two unpaired electrons and 63% of the atoms' spin on one Co, it has 4 C at 1.75 Å, where C had 4 C at 1.54 Å. At a charge of 0, with one unpaired electron and 57% of the atoms' spin on one Co, it has 4 C at 1.73 Å, where C had 4 C at 1.54 Å. At a charge of −2, with three unpaired electrons and 64% of the atoms' spin on one Co, it has 4 C at 1.77 Å, where C had 4 C at 1.54 Å. At a charge of +1, it has 4 C at 1.73 Å, where C had 4 C at 1.54 Å.", "The defect's own relaxation in HSE06 gained 0.01 eV at +1, 0.01 eV at 0, 0.01 eV at −1, 0.01 eV at −2 and 0.02 eV at −3.", "At a charge of −1 the defect can capture a hole from the valence-band top, which frees 3.27 eV. The atoms then move, by 0.7 amu^½ Å in mass-weighted distance, and give 0.22 eV to phonons, so the emission peaks at 3.05 eV. By the forces that set off that motion, the phonons' mean energy is 100 meV, and so the Huang–Rhys factor is 2.2. That makes the band 0.35 eV wide at half its height in the cold, and 0.35 eV at 300 K. The two states' parabolas cross 10.8 eV up, which is the classical barrier to capture without light. Any error in HSE06's gap passes into these energies. Stiff modes rule the phonons' mean energy, so the Huang–Rhys factor is a lower bound. This isn't the light of a transition within Co's own d or f shells, which wasn't calculated. This hybrid's light, as it's calculated here, wasn't checked against measurement.", "Where Co has a partly filled d or f shell, its levels are less sure, since its starting structures and spins come from semilocal functionals, and a hybrid too can misplace such a shell.", "HSE06 often makes so wide a gap too narrow, by a few tenths of an eV or, in the widest, by over 2 eV, so levels may lie further from one edge or both than is given, and one just inside the true gap may be missed."], "on DD-RSH-CAM": ["Our DFT code then relaxed the perfect cell and six of the defect's structures in DD-RSH-CAM, on the same lattice. The perfect cell's atoms hardly moved. The valence-band top is the perfect cell's highest level, moved by DD-RSH-CAM's step from its k-point to the true top, and the gap of 5.6 eV is DD-RSH-CAM's by our DFT code. DD-RSH-CAM's share of exact exchange falls from 100% at short range to 17% at long range, which is the inverse of the crystal's electronic permittivity, and is half way between at 0.3 Å.", "At each structure's end our DFT code searched for a lower electronic state, with the net spin free. The atoms were held in that search, so it can miss a state that is lower only once they have moved. For the states that count it found none more than 0.03 eV lower.", "With r²SCAN, VASP also relaxed the states that are stable or nearly so in a larger supercell, of 280 atoms whose images lie 12.8 Å apart, and corrected them likewise. That changed their energies by −0.08 eV at +1, +0.01 eV at 0, −0.11 eV at −1 and −0.39 eV at −2. DD-RSH-CAM wasn't run in that cell, and its energies at those charges are given the same changes. A still larger cell might move a level by up to as much again, either way. Any other charge takes the change of the nearest one that was repeated.", "As the Fermi level rises through the gap, the defect's charge goes from +1 to 0, then −1, then −2. (+1/0) lies 1.82 eV above the valence-band top and 3.73 eV below the conduction-band bottom. (0/−1) lies 3.06 eV above the valence-band top and 2.49 eV below the conduction-band bottom. (−1/−2) lies 4.28 eV above the valence-band top and 1.28 eV below the conduction-band bottom.", "Counting from the valence-band top, the study from r²SCAN's energies, in HSE06's gap of 5.3 eV, has (+1/0) at 2.18 eV; (0/−1) at 3.54 eV; (−1/−2) at 4.75 eV. That puts (+1/0) 3.11 eV, (0/−1) 1.76 eV and (−1/−2) 0.55 eV below HSE06's conduction-band bottom.", "At a charge of −1, with two unpaired electrons and 74% of the atoms' spin on one Co, it has 4 C at 1.76 Å, where C had 4 C at 1.54 Å. At a charge of 0, with one unpaired electron and 71% of the atoms' spin on one Co, it has 4 C at 1.74 Å, where C had 4 C at 1.54 Å. At a charge of −2, with three unpaired electrons and 74% of the atoms' spin on one Co, it has 4 C at 1.78 Å, where C had 4 C at 1.54 Å. At a charge of +1, it has 4 C at 1.73 Å, where C had 4 C at 1.54 Å.", "In DD-RSH-CAM some of the charge is in a band at a charge of −3, so that state is left out.", "The defect's own relaxation in DD-RSH-CAM gained 0.01 eV at +1, 0.02 eV at 0, 0.04 eV at −1 and 0.05 eV at −2.", "At a charge of −1 the defect can capture a hole from the valence-band top, which frees 3.06 eV. The atoms then move, by 0.7 amu^½ Å in mass-weighted distance, and give 0.22 eV to phonons, so the emission peaks at 2.85 eV. By the forces that set off that motion, the phonons' mean energy is 101 meV, and so the Huang–Rhys factor is 2.1. That makes the band 0.35 eV wide at half its height in the cold, and 0.36 eV at 300 K. The two states' parabolas cross 9.3 eV up, which is the classical barrier to capture without light. Any error in DD-RSH-CAM's gap passes into these energies. Stiff modes rule the phonons' mean energy, so the Huang–Rhys factor is a lower bound. This isn't the light of a transition within Co's own d or f shells, which wasn't calculated. This hybrid's light, as it's calculated here, wasn't checked against measurement.", "Where Co has a partly filled d or f shell, its levels are less sure, since its starting structures and spins come from semilocal functionals, and a hybrid too can misplace such a shell."]}, "run_times": ["HSE06 single point, with a search for lower states, in our DFT code, 2 runs (128 atoms): 14 to 15 s each on one H200.", "HSE06 relaxation, with a search for lower states, in our DFT code, 7 runs (128 atoms): 9 to 22 s each on one H200.", "HSE06 band edges of the host in our DFT code (2 atoms): 4 s on 16 vCPUs (AMD EPYC).", "DD-RSH-CAM single point, with a search for lower states, in our DFT code, 2 runs (128 atoms): 24 to 27 s each on one H200.", "DD-RSH-CAM relaxation, with a search for lower states, in our DFT code, 7 runs (128 atoms): 19 to 48 s each on one H200.", "DD-RSH-CAM band edges of the host in our DFT code (2 atoms): 6 s on 16 vCPUs (AMD EPYC).", "HSE06 single point of a reference in our DFT code, 2 runs (2 to 4 atoms): 16 to 239 s each on 8 vCPUs (AMD EPYC).", "r²SCAN single point, with a search for lower states, in our DFT code, 5 runs (128 atoms): 34 to 152 s each on 8 vCPUs (AMD EPYC, Intel Xeon).", "r²SCAN single point of a reference in our DFT code, 2 runs (2 to 4 atoms): 4 to 28 s each on 8 vCPUs (AMD EPYC).", "G₀W₀ of the host in our DFT code (2 atoms): 4 s on 32 vCPUs (AMD EPYC).", "G₀W₀ of a doped supercell in our DFT code (128 atoms): 72 s on 16 vCPUs (AMD EPYC)."]}